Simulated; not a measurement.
{"formula": "RbAgCl2", "space_group": "Cmcm", "property": "band gap", "method": {"name": "HSE06, without phonons or spin–orbit coupling, but for the values that name the coupling", "program": "dft", "known_error": "In our tests on 80 compounds of Cu or Ag, HSE06 missed the measured gap by 0.35 eV on average, and was usually too narrow."}, "notes": ["Coordinates of k are in the reciprocal axes of the conventional cell."], "caution": "The crystal's structure or ground state is in some doubt; see the notes after the results.", "structure": {"cell": {"a": 4.369, "b": 14.613, "c": 7.155}, "sites": [["Rb", "4c", 0, 0.3852, 0.25], ["Ag", "4c", 0, 0.1296, 0.25], ["Cl", "4a", 0, 0, 0], ["Cl", "4c", 0, 0.7176, 0.25]], "relaxed_in": "r²SCAN+rVV10", "starting_structure": "a calculated one, made by putting other elements into a structure from the Materials Project or the Crystallography Open Database and relaxing it with the learned potential PET-OMat"}, "values": {"band_gap_eV": 3.6, "gap_type": "indirect", "valence_top_at": "zone-boundary point k = (0, 1, 0)", "conduction_bottom_at": "Γ", "least_direct_gap_eV": 3.72, "least_direct_gap_at": "Γ", "band_gap_with_spin_orbit_eV": 3.58}, "ground_state": {"method": "r²SCAN+rVV10", "program": "dft", "energy_above_hull_meV_per_atom": 22, "band_gap_eV": 2.61, "magnetic_order": "none"}, "notes_on_the_results": {"notes": ["The gap with spin–orbit coupling is HSE06's, less the 0.02 eV that the coupling takes from the gap in r²SCAN on this structure.", "The remaining notes are on the crystal's structure and ground state.", "Another structure of this formula, one built by analogy with a form of CsAgCl₂, in space group Cmcm too but with its atoms arranged differently, lies 15 meV per atom below the crystal."]}, "run_times": {"this_property": ["HSE06 single point (8 atoms, 48 k-points): 26 s on 16 vCPUs (Intel Xeon).", "r²SCAN single point, 2 runs (8 atoms): 10 s (48 k-points) and 14 s (160 k-points) on 4 vCPUs (Intel Xeon).", "r²SCAN single point with band energies, 2 runs (8 atoms, 48 k-points): 10 s (bands at 8 k-points) and 18 s (bands at 71 k-points) on 4 vCPUs (Intel Xeon).", "r²SCAN+SOC single point with band energies (8 atoms, 48 k-points, with a search for the band edges over many further k-points): 6 s on 16 vCPUs (AMD EPYC).", "Together these used 12 vCPU-minutes.", "Of these, the runs added for a study of the band edges with spin–orbit coupling (methods run: r²SCAN, r²SCAN+SOC) used 5.1 vCPU-minutes.", "A calculation may also rest on runs that weren't added for it."]}}